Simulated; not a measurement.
{"formula": "Ca4Au3As", "space_group": "I4/mmm", "property": "Mössbauer parameters", "of": {"nucleus": "197Au"}, "method": {"name": "r²SCAN", "program": "dft", "known_error": "Those of linear gold(I) were 11 to 38% too small, and those of square-planar gold(III) up to 1.9 mm/s off, most of all where the measured one is near zero."}, "notes": ["Spin–orbit coupling is left out, which can move the gradients at and beside Au. In our tests it moved some heavy elements' by next to nothing, and Bi's in Bi₂Se₃ by over half.", "The line was fitted to shifts from −1.47 to +2.45 mm/s, so one outside that range may be further off."], "structure": {"cell": {"a": 5.118, "c": 14.335}, "sites": [["Ca", "8g", 0, 0.5, 0.1242], ["Au", "2a", 0, 0, 0], ["Au", "4e", 0, 0, 0.2434], ["As", "2b", 0, 0, 0.5]], "relaxed_in": "r²SCAN", "starting_structure": "a calculated one from the Alexandria database"}, "values": {"sites": {"Au1": {"isomer_shift_mm_per_s": null, "quadrupole_splitting_mm_per_s": -1.08, "Vzz_1e21_V_per_m2": -10.2, "asymmetry": 0, "Vzz_axis": "along c (towards a neighbouring Au)"}, "Au2": {"isomer_shift_mm_per_s": null, "quadrupole_splitting_mm_per_s": 1.13, "Vzz_1e21_V_per_m2": 10.7, "asymmetry": 0, "Vzz_axis": "along c"}}}, "ground_state": {"method": "r²SCAN", "program": "dft", "energy_above_hull_meV_per_atom": 60, "magnetic_order": "none"}, "notes_on_the_results": {"notes": ["The parameters are for atoms at rest. Velocities are for the γ ray of 77.3 keV. The splitting has the sign of eQVzz, for the ground level's tabulated quadrupole moment Q of +547 mb (Stone, IAEA, INDC(NDS)-0833, 2021). A site's number counts its element's sites in the structure's order.", "At Au1 the isomer shift comes out as +7.74 mm/s.", "At Au2 the isomer shift comes out as +6.37 mm/s.", "By Löwdin's projections in the DFT code, Au1's d orbitals hold 9.74 electrons, and dxy + dx²−y² − (dxz + dyz)/2 − dz² is +0.01, with z along the axis of Vzz; Au2's d orbitals hold 9.70 electrons, and dxy + dx²−y² − (dxz + dyz)/2 − dz² is −0.01, with z along the axis of Vzz. These counts move charge from anions to cations, so they compare only between sites with like neighbours, and to about 0.03 electron. A positive imbalance makes Vzz more positive, but uneven p orbitals, which aren't counted, often outweigh it.", "The isomer shift is against a source in Pt, from the density at the nucleus by a straight line that is fitted to the measured shifts of 12 sites. It misses those by nearly a fifth of their range, so the shift isn't given as a value."]}, "run_times": {"this_property": ["r²SCAN single point with electric field gradients (8 atoms, 2,048 k-points): 81 s on 4 vCPUs (Intel Xeon).", "r²SCAN single point with electric field gradients on a coarser k-mesh as a check (8 atoms, 972 k-points): 46 s on 4 vCPUs (Intel Xeon).", "r²SCAN single point (8 atoms, 512 k-points): 21 s on 4 vCPUs (AMD EPYC).", "Together these used 9.9 vCPU-minutes."]}}